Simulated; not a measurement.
{"formula": "Y3Au3Sb4", "space_group": "I-43d", "property": "relaxed structure and formation energy", "method": {"name": "r²SCAN", "program": "our DFT code", "known_error": "On compounds other than oxides and halides in our tests, it missed measured formation enthalpies by 0.06 eV per atom and volumes by 1.6% on average. Its competing phases and elements may have used one too. Put on one zero, their energies agreed within 0.13 meV per atom in nine of ten, but about one magnetic run in fifty ended in another state."}, "notes": ["A learned potential took the relaxation's first steps, and DFT finished it. No distortion of lower symmetry was looked for, except any that an order of spins or orbitals brings, so the crystal may be unstable against one.", "The values with spin–orbit coupling rest on a further run, with no atom moved. All the others leave it out. In our tests on six compounds, our DFT code and VASP differed by 0.01 eV per atom on average in the coupling's effect on the formation energy.", "The hull is built from a list of measured and predicted phases of these elements, in the same method. Most of those were relaxed by a learned potential and then loosely by DFT, which in a few left the potential's cell as it was.", "In our tests the cohesive energies of 22 transition metals missed by 0.4 eV per atom on average, and a compound carries its elements' errors in proportion.", "Our list of phases has no other structure of this formula, so none was compared."], "caution": "Some of these results are doubtful; see the notes after them.", "values": {"formation_energy_eV_per_atom": -0.932, "energy_above_hull_meV_per_atom": 0, "cohesive_energy_eV_per_atom": 4.21, "band_gap_eV": 0.79, "gap_is_direct": false, "least_direct_gap_eV": 0.89, "density_g_per_cm3": 9.18, "volume_Å3_per_atom": 24.31, "magnetic_order": "none", "formation_energy_with_spin_orbit_eV_per_atom": -0.949, "band_gap_with_spin_orbit_eV": 0.72, "least_direct_gap_with_spin_orbit_eV": 0.78, "dimensions_of_bonding": 3, "is_polar": false, "nearest_neighbours_Å": {"Au–Sb": 2.78, "Y–Au": 3.03}, "neighbours": {"Y": "4 Au at 3.03 Å and 8 Sb (4 at 3.39 and 4 at 3.47 Å)", "Au": "4 Sb at 2.78 Å and 4 Y at 3.03 Å", "Sb": "3 Au at 2.78 Å and 6 Y (3 at 3.39 and 3 at 3.47 Å)"}, "shortest_distances_of_other_pairs_Å": {"Sb–Sb": 3.66}, "lowest_mixture_of_other_formulas": [{"formula": "YAuSb", "space_group": "P6_3/mmc", "share_of_atoms": 0.45, "formation_energy_eV_per_atom": -0.986, "structure_is_by_analogy": true}, {"formula": "Y3Au2Sb3", "space_group": "P6_3/mmc", "share_of_atoms": 0.4, "formation_energy_eV_per_atom": -1.09, "structure_is_by_analogy": true}, {"formula": "AuSb2", "space_group": "Pa-3", "share_of_atoms": 0.15, "formation_energy_eV_per_atom": -0.059, "structure_is_from": "the Materials Project"}], "energy_above_that_mixture_meV_per_atom": -44}, "measured": ["Measured at an unlisted temperature: a = 9.818 Å (Dwight, Acta Crystallographica B, 1977; COD 2105392). The relaxed volume is 2.8% larger. In the measured cell, the relaxed fractional coordinates put every atom within 0.03 Å of its measured place.", "Measured: density 9.35 g/cm³ (directly measured density).", "Measured: volume 23.66 Å³/atom (diffraction)."], "structure": {"cell": {"a": 9.908}, "sites": [["Y", "12a", 0.375, 0, 0.25], ["Au", "12b", 0.875, 0, 0.25], ["Sb", "16c", 0.0867, 0.0867, 0.0867]], "relaxed_in": "r²SCAN", "before_relaxation": {"source": "a measured one from the Crystallography Open Database", "space_group": "I-43d", "cell": {"a": 9.818}, "sites": [["Y", "12a", 0.375, 0, 0.25], ["Au", "12b", 0.875, 0, 0.25], ["Sb", "16c", 0.088, 0.088, 0.088]]}}, "notes_on_the_results": {"notes": ["The formation energy is relative to hcp Y (ferromagnetic in r²SCAN, unlike the real metal; the moments lower it by about 40 meV per atom), fcc Au and rhombohedral Sb.", "The relaxed crystal is itself among the listed phases, one from the Materials Project, and the Materials Project or the COD lists a sample in its space group.", "No moments survive from a start with parallel spins.", "The band gap is indirect, from a point near k = (0.24, 0.24, 0) to Γ. At their nearest, the two edges' k-points lie 0.21 Å⁻¹ apart. The least direct gap lies at Γ. Here k is in the reciprocal axes of the conventional cell.", "Without spin–orbit coupling, a narrow gap in r²SCAN of a compound of Sb, Te, Hg or Tl can be too wide as well as too narrow."]}, "run_times": {"relaxation_and_ground_state": ["Our DFT code, r²SCAN single point, 4 runs (20 atoms): from 11 s (3×3×3 k-mesh) to 30 s (128 k-points) on 4 vCPUs (AMD EPYC), summing to 87 s.", "Our DFT code, r²SCAN relaxation (20 atoms, 32 k-points, 4 steps): 26 s on 4 vCPUs (AMD EPYC).", "Our DFT code, r²SCAN single point with band energies (20 atoms, 4×4×4 k-mesh, bands at 33 k-points): 16 s on 16 vCPUs (AMD EPYC).", "Our DFT code, r²SCAN single point with band energies (20 atoms, 4×4×4 k-mesh, bands at 11 k-points): 34 s on 4 vCPUs (AMD EPYC).", "Our DFT code, r²SCAN+SOC single point with band energies (20 atoms, 3×3×3 k-mesh, bands at 8 k-points): 26 s on 16 vCPUs (AMD EPYC).", "Together these used 21 vCPU-minutes."]}}